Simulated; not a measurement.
{"formula": "Li3AlN2", "space_group": "Ia-3", "property": "effective masses", "method": {"name": "r²SCAN without spin–orbit coupling or phonons, as the bare bands' conductivity masses, averaged over each edge's carriers at 300 K", "program": "The DFT code and BoltzTraP2 26.3.1", "known_error": "In our tests against HSE06 with spin–orbit coupling, r²SCAN's mean masses were 8% off for the electrons of 12 semiconductors and 13% off for the holes of nine, which were mostly too light."}, "notes": ["The distance to the next band is the least at one k-point, among the states within 0.1 eV of the edge.", "The remaining notes are on the crystal's structure and ground state.", "The gap in r²SCAN is typically 20 to 30% too narrow, by our tests."], "structure": {"cell": {"a": 9.425}, "sites": [["Li", "48e", 0.1112, 0.1515, 0.3757], ["Al", "16c", 0.1154, 0.1154, 0.1154], ["N", "8a", 0, 0, 0], ["N", "24d", 0.217, 0, 0.25]], "relaxed_in": "r²SCAN", "starting_structure": "a measured one from the Crystallography Open Database"}, "values": {"electron_mass_mₑ": 0.41, "electron_density_of_states_mass_mₑ": 0.74, "effective_density_of_conduction_states_at_300_K_per_cm3": 1.6e+19, "conduction_bottom_at": "Γ", "distance_to_the_next_conduction_band_eV": 0.0, "hole_mass_mₑ": 1.8, "hole_density_of_states_mass_mₑ": 10, "effective_density_of_valence_states_at_300_K_per_cm3": 8.3e+20, "valence_top_at": "Γ", "distance_to_the_next_valence_band_eV": 0.0}, "ground_state": {"method": "r²SCAN", "program": "dft", "energy_above_hull_meV_per_atom": 0, "magnetic_order": "none"}, "notes_on_the_results": {"notes": ["Two bands meet at the conduction bottom.", "Three bands meet at the valence top."]}, "run_times": {"this_property": ["r²SCAN single point with band energies, 6 runs (48 atoms, 3×3×3 k-mesh): from 7 s (bands at 11 k-points) to 70 s (bands at 320 k-points) on 16 vCPUs, summing to 3.5 min.", "r²SCAN single point with band energies (48 atoms, 3×3×3 k-mesh, bands at 1 k-point): 9 s on 4 vCPUs (AMD EPYC).", "BoltzTraP2, band interpolation and Boltzmann transport (48 atoms, 13 bands, 496 irreducible k-points): 9 s on 4 vCPUs (Intel Xeon).", "Together these used 57 vCPU-minutes."]}}